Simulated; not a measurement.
{"formula": "RbCrF5", "space_group": "Pmc2_1", "property": "altermagnetism and spin splitting", "method": {"name": "r²SCAN+U (U = 1 eV on Cr)", "program": "dft", "known_error": "Its classing of a given order agreed with a second analysis for all 137 antiferromagnets in our tests, and r²SCAN overstated the largest splitting by 40% in the one metal that we set against photoemission (Yang et al., arXiv:2405.12575)."}, "notes": ["These values belong to the calculated collinear order, which may well not be the real one, and another order would have others.", "The splittings leave out spin–orbit coupling, and are between each band and the same band of the other spin at its k-point. Bands are paired in order of energy, which understates a splitting where they cross.", "A mean splitting is over a k-mesh with points where symmetry allows no splitting, which in our tests made it typically 5% too low, and can hide most of a small one.", "The remaining notes are on the crystal's structure and ground state.", "In our tests on five chlorides and bromides, the gap in r²SCAN with a U was up to 1.5 eV too narrow. We have tested no fluoride, whose gap may be several eV too narrow.", "r²SCAN+U can choose the wrong magnetic order, or give one to a crystal that really has none."], "caution": "Some of these results are doubtful; see the notes after them.", "structure": {"cell": {"a": 5.605, "b": 7.697, "c": 9.975}, "sites": [["Rb", "2a", 0, 0.122, 0], ["Rb", "2b", 0.5, 0.3772, 0.3492], ["Cr", "2a", 0, 0.4188, 0.6496], ["Cr", "2b", 0.5, 0.1167, 0.7451], ["F", "2a", 0, 0.2388, 0.5401], ["F", "2a", 0, 0.4425, 0.293], ["F", "2b", 0.5, 0.1516, 0.5705], ["F", "2b", 0.5, 0.154, 0.9212], ["F", "4c", 0.2275, 0.4601, 0.0672], ["F", "4c", 0.248, 0.295, 0.7509], ["F", "4c", 0.274, 0.0462, 0.2488]], "relaxed_in": "r²SCAN+U (U = 1 eV on Cr)", "starting_structure": "a calculated one from the Materials Project"}, "values": {"is_altermagnet": true, "largest_spin_moment_within_a_sphere_μB": 1.59, "wave_type": "d", "mean_splitting_in_the_top_1_eV_of_filled_states_eV": 0.0, "mean_splitting_in_the_bottom_1_eV_of_empty_states_eV": 0.0, "largest_splitting_in_those_filled_states_eV": 0.001, "is_clearly_below_other_sorts_of_order": false, "best_other_order_less_best_altermagnet_meV_per_magnetic_atom": 0.0}, "ground_state": {"method": "r²SCAN+U", "program": "dft", "energy_above_hull_meV_per_atom": 0, "magnetic_order": "antiferromagnetic"}, "notes_on_the_results": {"notes": ["In the calculated order, spins are opposed in all of the Cr1–Cr2 pairs at 3.76 Å and in all of the Cr1–Cr1 pairs at 5.14 Å. An element's sites are numbered as they come in the structure. The real crystal's pattern can be another.", "It is an altermagnet, of d-wave type. No translation or inversion takes one spin's atoms to the other's, but a twofold screw rotation does. So the two spins' bands are split, with a sign that changes across two surfaces through Γ. Of the orders that were searched, the best that isn't an altermagnet lies within 0.5 meV per Cr of it, which is too close to rank. That compares the best order of each sort on the structure and k-points of the search's rougher runs, and so leaves out what each gains by relaxing. An order that alternates from cell to cell is no altermagnet. For each of the 7 distinct ways to double the cell, the one that is most like this order was also run, with no atom moved from this order's own relaxed structure. The lowest of those, which alternates across the (010) planes, lies within 0.5 meV per Cr of it, which is too close to rank. The energy that is given for the best other order counts the lowest of the doubled cells too."]}, "run_times": {"this_property": ["r²SCAN+U single point, 8 runs (spin-polarised): from 35 s (28 atoms, 64 k-points) to 68 s (56 atoms, 32 k-points) on 16 vCPUs (AMD EPYC), summing to 7.0 min."]}}